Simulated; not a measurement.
{"formula": "HgGaAlSe4", "space_group": "I-4", "property": "refractive index and optical absorption", "method": {"name": "r²SCAN+rVV10 by independent particles, moved to HSE06's gap, without excitons, local fields, phonons or spin–orbit coupling", "program": "dft", "known_error": "In our tests on 54 crystals with direct gaps over 1.2 eV, it missed the refractive index measured below the gap by 3% on average, while Abbe numbers were about a quarter too high, and absorption near the edge was often only half the measured."}, "notes": ["If p, d or f levels of Hg form a band edge, spin–orbit coupling mixes them, which can shrink the spread between polarisations.", "The onsets share the error of HSE06's gap. In our tests on 150 semiconductors to which it gave 1 to 4 eV, HSE06 missed the measured gap by 0.3 eV on average, and was up to about 1 eV too narrow in ionic ones.", "The remaining notes are on the crystal's structure and ground state.", "The gap in r²SCAN+rVV10 is typically 20 to 30% too narrow, by our tests.", "With spin–orbit coupling a gap in r²SCAN+rVV10 is usually too narrow, so it needn't be nearer the real one than the gap without."], "caution": "Some of these results are doubtful; see the notes after them.", "structure": {"cell": {"a": 5.765, "c": 10.738}, "sites": [["Hg", "2a", 0, 0, 0], ["Ga", "2b", 0, 0, 0.5], ["Al", "2c", 0, 0.5, 0.25], ["Se", "8g", 0.2248, 0.2373, 0.6404]], "relaxed_in": "r²SCAN+rVV10", "starting_structure": "a calculated one, made by putting other elements into a structure from the Materials Project or the Crystallography Open Database and relaxing it with the learned potential PET-OMat"}, "values": {"refractive_index_at_long_wavelengths": 2.63, "electronic_permittivity": 6.93, "refractive_index_at_589_nm": 2.97, "refractive_index_at_589_nm_by_polarisation": {"across c": 3.02, "along c": 2.87}, "birefringence_at_long_wavelengths": 0.036, "birefringence_at_589_nm": 0.152, "abbe_number": null, "onset_of_direct_absorption_at_1_per_μm_eV": 2.11, "onset_above_band_gap_eV": 0.04, "onset_of_direct_absorption_at_10_per_μm_eV": 3.0, "direct_absorption_at_589_nm_per_μm": 0.96, "efficiency_of_an_ideal_solar_cell_0.5_μm_thick_by_direct_absorption_percent": 19.5}, "ground_state": {"method": "r²SCAN+rVV10", "program": "dft", "energy_above_hull_meV_per_atom": 1, "magnetic_order": "none"}, "notes_on_the_results": {"notes": ["Every transition is moved up by 0.50 eV, which makes the least direct gap 2.07 eV, as in HSE06. That is also its band gap.", "The transition across r²SCAN+rVV10's least direct gap, at Γ, is allowed: its Kane energy 2|p|²/m is 6.53 eV, as a mean over polarisations (9.8 across c and 0.00 along c). That is summed over the 2 transitions within about 0.03 eV of the lowest.", "Some polarisation reaches 1 per μm at 2.09 eV, and at 2.38 eV all of them do, a spread of 0.29 eV. By axis, it is first reached at 2.09 eV across c and 2.38 eV along c.", "Up to 9 eV, the mean ε₂, smoothed by 0.1 eV, has peaks of 8.1 at 3.7 eV, 7.4 at 4.4 eV and 9.5 at 6.2 eV.", "Light of 589 nm lies above the direct gap, so the index there is the real part of a complex one, which we haven't tested and which can change fast with the wavelength. The mean index rises by 0.2111 from 656 to 486 nm, for an Abbe number of 9.4, which doesn't count, since the crystal absorbs at or near those wavelengths.", "Sunlight (AM1.5G) offers 13.1 mA/cm² above the band gap of 2.07 eV, of which a film 500 nm thick on a mirror, with no reflection at its front, absorbs 12.0. With only the radiative loss of a perfect absorber with that gap, a film's efficiency would be 19.5%.", "Spin–orbit coupling, which is left out, narrows the least direct gap by 0.14 eV, and may move the onsets by as much."]}, "run_times": {"this_property": ["HSE06 single point (7 atoms, 4×4×4 k-mesh): 13 s on 16 vCPUs (Intel Xeon).", "r²SCAN+rVV10 single point with independent-particle optics (7 atoms, 5×5×5 k-mesh, 83 bands, k·p interpolation between the k-points): 59 s on 4 vCPUs (Intel Xeon).", "r²SCAN+rVV10 single point with independent-particle optics (7 atoms, 5×5×5 k-mesh, 1 k-point for the optics, 13 empty bands): 36 s on 4 vCPUs (Intel Xeon).", "Together these used 9.8 vCPU-minutes."]}}